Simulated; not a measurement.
{"formula": "KTiIO6", "space_group": "P312", "property": "Bader charges", "method": {"name": "r²SCAN, with Bader's analysis of the density", "program": "our DFT code", "known_error": "In our tests on over 100 crystals, our DFT code's and VASP's mean charges of an element differed by 0.01 e in the median, and by about 0.3 e at most, in perchlorates, where our DFT code's match a calculation with all the electrons."}, "notes": ["A Bader charge is not an oxidation state: in a salt it's usually smaller, and in an alloy it also counts how the atoms share the space.", "Our own script averages the atoms' charges, and gives any maximum of the density on a bond between two like atoms of a non-metal or metalloid to those atoms.", "The values leave out spin–orbit coupling.", "The remaining notes are on the crystal's structure and ground state.", "The gap in r²SCAN is typically 20 to 30% too narrow, by our tests."], "values": {"mean_charges_e": {"K": 0.9, "Ti": 2.35, "I": 3.63, "O": -1.15}, "mean_basin_volumes_Å3": {"K": 20.7, "Ti": 7.0, "I": 8.6, "O": 16.2}}, "structure": {"cell": {"a": 5.17, "c": 5.934}, "sites": [["K", "1a", 0, 0, 0], ["Ti", "1d", "1/3", "2/3", 0.5], ["I", "1f", "2/3", "1/3", 0.5], ["O", "6l", 0.3924, 0.0124, 0.6803]], "relaxed_in": "r²SCAN", "starting_structure": "a calculated one, made by putting other elements into a structure from the Materials Project or the Crystallography Open Database and relaxing it with the learned potential PET-OMat"}, "ground_state": {"method": "r²SCAN", "program": "our DFT code", "energy_above_hull_meV_per_atom": 12, "magnetic_order": "none"}, "notes_on_the_results": {"notes": ["The basins leave out 3% of the cell, where the density is under 0.001 electrons per bohr³."]}, "run_times": {"this_property": ["Our DFT code, r²SCAN single point with Bader charges (9 atoms, 7×7×7 k-mesh): 18 s on 4 vCPUs (Intel Xeon)."]}}